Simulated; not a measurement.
{"formula": "K2UI8", "space_group": "C2/m", "property": "magnetic ground state among collinear orders", "method": {"name": "r²SCAN+rVV10", "program": "dft", "known_error": "On compounds of Ce, Yb and the actinides in our tests, it told rightly whether a magnet has a net moment or is an antiferromagnet in 29 of 41, and gave moments to 30 of 43 that have no magnetic order. Its competing phases and elements may have used any of our builds. Put on one zero, their energies agreed within 0.13 meV per atom in nine of ten, but about one magnetic run in fifty ended in another state."}, "notes": ["The moments are spins alone, and a site's is that within a sphere whose radius is about 0.4 of its atom's shortest bond.", "A label such as I3 counts that element's sites, in the structure's order.", "The values with spin–orbit coupling rest on a further run, with no atom moved and the spins started along c. All the others leave it out. A small change in an actinide's spin doesn't show that the coupling matters little.", "A partly filled 5f shell has several states in r²SCAN, and a calculation can end in one that is up to 0.1 eV per atom above the lowest, with another gap and another ranking of the magnetic orders.", "The moments on uranium are the spins alone, without the orbital moment, which opposes the spin and is usually as large or larger. The real moments on uranium, and their order, may be quite different, or they may vanish.", "r²SCAN puts the filled 5f levels of uranium too high and the empty ones too low, so the real gap may be much wider than r²SCAN's, as it was by 1.5 to 2 eV in our tests of three dioxides.", "With spin–orbit coupling a gap in r²SCAN+rVV10 is usually too narrow, so it needn't be nearer the real one than the gap without."], "caution": "Some of these results are doubtful; see the notes after them.", "structure": {"cell": {"a": 15.123, "b": 10.613, "c": 7.549, "beta": 118.47}, "sites": [["K", "4i", 0.3036, 0, 0.6455], ["U", "2a", 0, 0, 0], ["I", "4i", 0.1796, 0, 0.9213], ["I", "4i", 0.4069, 0, 0.3212], ["I", "8j", 0.0971, 0.1957, 0.32]], "relaxed_in": "r²SCAN+rVV10", "starting_structure": "a calculated one from the Alexandria database"}, "values": {"magnetic_order": "antiferromagnetic", "kind_of_order_is_decided_in_this_method": true, "net_moment_μB_per_formula_unit": 0.0, "site_moments_μB": {"U": [2.04, -2.04], "I3": [0.04, -0.04]}, "with_spin_orbit": {"sizes_of_spin_moments_μB": {"U": 1.92}}, "without_it_on_the_same_k_points": {"sizes_of_spin_moments_μB": {"U": 2.04}}, "list_of_orders": [{"order": "the ground state's order (spins opposed in none of the U–U pairs at 7.55 Å and half at 9.24 Å)", "energy_meV_per_magnetic_atom": -4.5}, {"order": "spins opposed in all of the U–U pairs at 7.55 Å and half at 9.24 Å", "energy_meV_per_magnetic_atom": -4.5}, {"order": "spins opposed in none of the U–U pairs at 7.55 Å and all at 9.24 Å", "energy_meV_per_magnetic_atom": -0.1}, {"order": "parallel spins", "energy_meV_per_magnetic_atom": 0}]}, "ground_state": {"method": "r²SCAN+rVV10", "program": "dft", "energy_above_hull_meV_per_atom": 68}, "notes_on_the_results": {"notes": ["By their coarse meshes of k-points, the list's energies can be several meV off.", "Spins are parallel out to 7.55 Å, and opposed in half of the U–U pairs at 9.24 Å and in half at 9.38 Å. The spins form alternating (110) layers, 8.3 Å apart. With its spins parallel, the net moment is 2.00 μB per formula unit, which counts the spin outside the spheres too.", "This is the lowest state found from 11 collinear starts. The list's distances and energies, per U, are from rougher runs with fewer k-points, on the structure relaxed from parallel spins. With the two compared states relaxed and with the full k-points, this state lies 4.7 meV per U below parallel spins. The list leaves out further states, from +0.1 up.", "The ground state's band edges weren't searched for again with spin–orbit coupling, so its gap with that may be too wide."]}}